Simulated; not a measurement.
{"material": "NiSi₂ on GaN(000-1)", "family": "contacts to nitride semiconductors", "design": {"semiconductor": "GaN", "face": "(000-1)", "contact": "NiSi2"}, "name": "NiSi₂ on GaN(000-1)", "semiconductor": "GaN", "semiconductor_face": "(000-1)", "contact": "NiSi2", "contact_structure": "fluorite type", "contact_space_group": "Fm-3m", "spin": "none, so any magnetic order is left out", "terminating_element": null, "segregated_element": null, "method": "Periodic cells of alternating semiconductor and contact, each with two interfaces and its own orientation of the contact, which takes the strain. The learned potential PET-MAD chose each cell's endings and arrangement. Our DFT code then relaxed all but the semiconductor's middle in r²SCAN (PAW, 480 eV). A barrier joins r²SCAN's Fermi level to the bulk's HSE06 band edges through the electrostatic potential in that middle, with spin–orbit coupling in the valence edge. It is the named face's, and the interface energy is the mean of that face's and the opposite one's. The interface energy is against the bulk semiconductor and the strained contact, whose strain energy is the learned potential's, at the chemical potentials given, which are in the middle of any range that is left free, and against the pure element for any added atoms. That with no reservoir has each cell at the potentials that favour it least, of those that the two crystals allow. A relaxation has settled once its forces are under 0.12 eV/Å and the next step promises under 0.03 eV, or once they are under 0.35 eV/Å and two steps have gained under 0.03 eV.", "check_against_measurements": {"summary": "This method failed its comparison with measurements on such contacts. Against published electron barriers of 13 contacts on GaN and AlN, it was 1.16 eV off (root mean square), though studies of n-type and p-type layers differ by more than that among themselves. Within one study, the difference between two contacts was 1.00 eV off, which is worse than the 0.42 eV of predicting none. AlGaN₂, BN, most compounds and interface energies are unchecked. That comparison came before the search was made to favour stoichiometric faces, and a rerun of most of its cases was still worse than predicting none. The calculated gaps of GaN and AlN are 3.15 and 5.61 eV, against a measured 3.43 (Liu et al., MRS Proceedings) and 6.02 (Physical Review B 82, 075208, 2010). So these values are this method's, and aren't known to be a real contact's.", "properties": {}}, "notes": ["on this polar face the barrier is rough, as the potential's slope in the semiconductor's middle is followed in a straight line to the face", "every interface is clean and at 0 K; the search lets the outer 3 to 4 Å of each crystal mix, which for a reactive metal can take up most or all of the contact, as that may be only 11 Å thick", "the search is short and can miss the lowest arrangement, and the barriers have no image lowering or band bending", "the k-mesh is shifted to leave out the zone's centre, so states at a band's very edge aren't sampled; a negative barrier means that the Fermi level lies in the band, and its size is rough", "VASP supplied the band edges' small steps from the k-mesh to the true extrema, and the spin–orbit shift", "in choosing the cells, any more or less N than a stoichiometric face has was priced at whichever end of the semiconductor's range of chemical potentials favours it least", "the search could add or remove outer atoms, so the element that meets the contact needn't be the one that usually ends this face"], "caution": "Some of these results are doubtful; see the notes after them.", "electron_barrier_eV": -0.09, "hole_barrier_eV": 3.24, "hse06_band_gap_eV": 3.15, "interface_energy_J_per_m2": 1.32, "interface_energy_with_no_reservoir_J_per_m2": 1.42, "values_are": "means over the cells", "cells_without_a_result": 0, "barrier_standard_error_eV": 0.4, "barrier_standard_error_is": "from these cells' scatter", "chemical_potentials_against_the_elements_eV": {"Ga": -0.65, "N": -0.65, "Ni": -0.53, "Si": -0.26}, "cells": [{"contact_face": "(100)", "contact_strains_percent": [2.5, -1.3], "area_angstrom2": 44.0, "formula": "Ga45N45Ni16Si29", "electron_barrier_eV": -0.49, "hole_barrier_eV": 3.65, "interface_energy_J_per_m2": 1.37, "rough_electron_barrier_at_the_opposite_face_eV": 0.99, "k_mesh": [6, 4, 1], "largest_force_eV_per_angstrom": 0.124, "relaxation_settled": true, "thickest_mixed_layer_angstrom": 0.0, "contact_atoms": 45, "contact_atoms_over_3.6_angstrom_from_the_semiconductors": 27, "structure_from_the_learned_potential": {"lattice_angstrom": [[4.783, 2.761, 0.0], [-6.377, 5.523, 0.0], [-0.632, -1.146, 36.8]], "species": ["Ni", "Ni", "Ni", "Si", "Si", "Si", "Si", "Si", "Si", "Ni", "Ni", "Ni", "Ga", "Ga", "Ga", "Ga", "Ga", "N", "N", "N", "N", "N", "Ga", "Ga", "Ga", "Ga", "Ga", "N", "N", "N", "N", "N", "Ga", "Ga", "Ga", "Ga", "Ga", "N", "N", "N", "N", "N", "Ga", "Ga", "Ga", "Ga", "Ga", "N", "N", "N", "N", "N", "Ga", "Ga", "Ga", "Ga", "Ga", "N", "N", "N", "N", "N", "Ga", "Ga", "Ga", "Ga", "Ga", "N", "N", "N", "N", "N", "Ga", "Ga", "Ga", "Ga", "Ga", "N", "N", "N", "N", "N", "Ga", "Ga", "Ga", "Ga", "Ga", "N", "N", "N", "N", "N", "Ga", "Ga", "Ga", "Ga", "Ga", "N", "N", "N", "N", "N", "Si", "Si", "Si", "Si", "Si", "Ni", "Ni", "Ni", "Ni", "Si", "Si", "Si", "Si", "Si", "Si", "Ni", "Ni", "Ni", "Si", "Si", "Si", "Si", "Si", "Si", "Ni", "Ni", "Ni", "Si", "Si", "Si", "Si", "Si", "Si"], "cartesian_positions_angstrom": [[-4.475, 5.393, -15.008], [-0.745, 4.466, -15.003], [2.95, 3.54, -14.974], [-0.222, 6.297, -13.637], [-2.623, 4.932, -13.639], [-1.386, 2.644, -13.588], [0.005, 0.224, -13.588], [2.471, 1.698, -13.536], [1.118, 4.038, -13.531], [0.508, 2.122, -12.612], [-2.027, 6.656, -12.382], [-3.209, 3.189, -12.385], [-1.459, 2.7, -10.762], [0.018, 0.141, -10.766], [-3.222, 5.511, -10.67], [-0.024, 5.494, -10.674], [1.618, 2.773, -10.654], [-1.589, 6.488, -10.149], [-3.144, 3.657, -10.148], [3.19, 3.678, -10.029], [0.001, 3.701, -9.996], [-4.764, 6.429, -9.996], [3.187, 3.677, -8.071], [-0.006, 3.68, -8.049], [1.593, 0.911, -8.049], [-3.174, 3.662, -8.097], [-1.6, 6.46, -8.097], [-0.004, 5.539, -7.489], [-3.173, 5.505, -7.491], [4.777, 2.755, -7.459], [-1.599, 2.754, -7.459], [1.593, 2.757, -7.453], [-3.183, 5.516, -5.504], [-1.595, 2.759, -5.49], [-0.001, 5.529, -5.504], [-0.0, -0.002, -5.49], [1.596, 2.761, -5.49], [-4.777, 6.438, -4.883], [-3.19, 3.679, -4.881], [-1.597, 6.44, -4.881], [3.19, 3.68, -4.874], [-0.001, 3.687, -4.883], [-4.783, 6.443, -2.917], [-3.188, 3.682, -2.917], [-1.594, 6.443, -2.917], [3.188, 3.682, -2.917], [0.0, 3.682, -2.917], [-3.188, 5.522, -2.277], [-1.594, 2.761, -2.277], [0.0, 5.522, -2.277], [0.0, 0.0, -2.277], [1.594, 2.761, -2.277], [-3.188, 5.522, -0.32], [-1.594, 2.761, -0.32], [0.0, 5.522, -0.32], [0.0, 0.0, -0.32], [1.594, 2.761, -0.32], [-4.783, 6.443, 0.32], [-3.188, 3.682, 0.32], [-1.594, 6.443, 0.32], [3.188, 3.682, 0.32], [0.0, 3.682, 0.32], [-4.783, 6.443, 2.277], [-3.188, 3.682, 2.277], [-1.594, 6.443, 2.277], [3.188, 3.682, 2.277], [0.0, 3.682, 2.277], [-3.188, 5.522, 2.917], [-1.594, 2.761, 2.917], [0.0, 5.522, 2.917], [0.0, 0.0, 2.917], [1.594, 2.761, 2.917], [-3.183, 5.523, 4.855], [-1.596, 2.766, 4.851], [0.0, 5.528, 4.854], [0.002, 0.001, 4.851], [1.593, 2.765, 4.856], [-4.78, 6.44, 5.509], [-3.191, 3.682, 5.527], [-1.591, 6.447, 5.527], [3.191, 3.688, 5.51], [-0.006, 3.687, 5.516], [-4.774, 6.435, 7.43], [3.194, 3.698, 7.433], [-0.018, 3.689, 7.442], [-3.192, 3.681, 7.457], [-1.586, 6.451, 7.458], [1.591, 2.762, 8.052], [-3.175, 5.524, 8.121], [-0.001, 0.018, 8.123], [-1.605, 2.767, 8.141], [-0.002, 5.516, 8.154], [1.596, 2.742, 9.943], [-3.143, 5.535, 10.042], [0.004, 0.056, 10.048], [-1.64, 2.767, 10.075], [0.002, 5.503, 10.087], [-4.724, 6.447, 10.687], [3.119, 3.692, 10.715], [0.003, 3.597, 10.731], [-1.566, 6.509, 10.753], [-3.21, 3.709, 10.774], [0.232, 3.204, 12.473], [1.873, 1.141, 12.477], [2.816, 3.444, 12.483], [-1.284, 6.808, 12.52], [-3.557, 3.852, 12.551], [-0.075, 1.025, 13.705], [-2.741, 5.638, 13.81], [1.179, 4.694, 13.849], [-1.454, 3.356, 13.955], [-0.787, 5.24, 15.113], [-4.6, 6.108, 15.14], [-2.174, 7.467, 15.137], [0.553, 2.878, 15.204], [2.909, 4.146, 15.214], [-3.342, 3.818, 15.221], [-0.362, 7.035, 16.553], [-1.367, 3.33, 16.51], [2.35, 2.36, 16.579], [2.874, 4.244, 17.837], [-4.582, 6.077, 17.875], [-0.86, 5.165, 17.832], [-3.24, 3.79, 17.831], [0.479, 2.861, 17.849], [-2.185, 7.458, 17.877], [-2.714, 5.612, 19.183], [1.009, 4.706, 19.154], [-0.069, 1.029, 19.176], [0.476, 2.86, 20.52], [-2.193, 7.465, 20.522], [-3.247, 3.778, 20.511], [-0.846, 5.158, 20.506], [2.861, 4.238, 20.522], [-4.582, 6.086, 20.522]]}, "structure_relaxed_in_r2scan": {"lattice_angstrom": [[4.783, 2.761, 0.0], [-6.377, 5.523, 0.0], [-0.554, -1.114, 36.838]], "species": ["Ni", "Ni", "Ni", "Si", "Si", "Si", "Si", "Si", "Si", "Ni", "Ni", "Ni", "Ga", "Ga", "Ga", "Ga", "Ga", "N", "N", "N", "N", "N", "Ga", "Ga", "Ga", "Ga", "Ga", "N", "N", "N", "N", "N", "Ga", "Ga", "Ga", "Ga", "Ga", "N", "N", "N", "N", "N", "Ga", "Ga", "Ga", "Ga", "Ga", "N", "N", "N", "N", "N", "Ga", "Ga", "Ga", "Ga", "Ga", "N", "N", "N", "N", "N", "Ga", "Ga", "Ga", "Ga", "Ga", "N", "N", "N", "N", "N", "Ga", "Ga", "Ga", "Ga", "Ga", "N", "N", "N", "N", "N", "Ga", "Ga", "Ga", "Ga", "Ga", "N", "N", "N", "N", "N", "Ga", "Ga", "Ga", "Ga", "Ga", "N", "N", "N", "N", "N", "Si", "Si", "Si", "Si", "Si", "Ni", "Ni", "Ni", "Ni", "Si", "Si", "Si", "Si", "Si", "Si", "Ni", "Ni", "Ni", "Si", "Si", "Si", "Si", "Si", "Si", "Ni", "Ni", "Ni", "Si", "Si", "Si", "Si", "Si", "Si"], "cartesian_positions_angstrom": [[-4.539, 5.349, -15.082], [-0.806, 4.424, -15.086], [2.883, 3.494, -15.057], [-0.28, 6.256, -13.724], [-2.682, 4.9, -13.727], [-1.4, 2.595, -13.704], [-0.038, 0.238, -13.694], [2.367, 1.661, -13.657], [1.04, 3.971, -13.668], [0.45, 2.1, -12.63], [-2.119, 6.678, -12.556], [-3.235, 3.094, -12.566], [-1.515, 2.738, -10.785], [0.02, 0.08, -10.784], [-3.182, 5.516, -10.73], [0.001, 5.531, -10.738], [1.623, 2.776, -10.71], [-1.567, 6.482, -10.079], [-3.141, 3.684, -10.077], [3.199, 3.687, -10.049], [0.004, 3.711, -10.031], [-4.755, 6.43, -10.028], [3.192, 3.683, -8.104], [-0.002, 3.688, -8.094], [1.599, 0.914, -8.092], [-3.171, 3.675, -8.11], [-1.59, 6.46, -8.111], [0.004, 5.536, -7.464], [-3.173, 5.519, -7.464], [4.783, 2.766, -7.45], [-1.589, 2.758, -7.45], [1.596, 2.762, -7.456], [-3.182, 5.522, -5.513], [-1.592, 2.761, -5.506], [0.002, 5.528, -5.513], [0.001, 0.001, -5.506], [1.597, 2.763, -5.51], [-4.778, 6.443, -4.866], [-3.186, 3.683, -4.864], [-1.592, 6.444, -4.864], [3.19, 3.683, -4.861], [0.002, 3.686, -4.865], [-4.783, 6.443, -2.917], [-3.188, 3.682, -2.917], [-1.594, 6.443, -2.917], [3.188, 3.682, -2.917], [0.0, 3.682, -2.917], [-3.188, 5.522, -2.277], [-1.594, 2.761, -2.277], [0.0, 5.522, -2.277], [0.0, 0.0, -2.277], [1.594, 2.761, -2.277], [-3.188, 5.522, -0.32], [-1.594, 2.761, -0.32], [0.0, 5.522, -0.32], [0.0, 0.0, -0.32], [1.594, 2.761, -0.32], [-4.783, 6.443, 0.32], [-3.188, 3.682, 0.32], [-1.594, 6.443, 0.32], [3.188, 3.682, 0.32], [0.0, 3.682, 0.32], [-4.783, 6.443, 2.277], [-3.188, 3.682, 2.277], [-1.594, 6.443, 2.277], [3.188, 3.682, 2.277], [0.0, 3.682, 2.277], [-3.188, 5.522, 2.917], [-1.594, 2.761, 2.917], [0.0, 5.522, 2.917], [0.0, 0.0, 2.917], [1.594, 2.761, 2.917], [-3.184, 5.523, 4.864], [-1.598, 2.767, 4.86], [-0.001, 5.528, 4.863], [0.002, 0.001, 4.86], [1.593, 2.764, 4.866], [-4.779, 6.44, 5.505], [-3.191, 3.683, 5.522], [-1.592, 6.448, 5.523], [3.192, 3.689, 5.502], [-0.006, 3.688, 5.51], [-4.772, 6.431, 7.445], [3.196, 3.7, 7.442], [-0.02, 3.693, 7.454], [-3.193, 3.683, 7.47], [-1.588, 6.454, 7.473], [1.594, 2.763, 8.032], [-3.173, 5.525, 8.117], [-0.002, 0.021, 8.117], [-1.605, 2.768, 8.126], [-0.002, 5.521, 8.142], [1.598, 2.745, 9.938], [-3.137, 5.536, 10.072], [0.002, 0.058, 10.07], [-1.642, 2.772, 10.088], [-0.007, 5.513, 10.104], [-4.726, 6.452, 10.654], [3.116, 3.698, 10.694], [0.005, 3.611, 10.687], [-1.568, 6.516, 10.747], [-3.211, 3.706, 10.754], [0.266, 3.178, 12.446], [1.868, 1.16, 12.476], [2.792, 3.435, 12.495], [-1.307, 6.882, 12.569], [-3.562, 3.827, 12.574], [-0.05, 0.916, 13.658], [-2.785, 5.642, 13.79], [1.215, 4.655, 13.817], [-1.402, 3.318, 13.925], [-0.788, 5.215, 15.087], [-4.598, 6.098, 15.136], [-2.186, 7.442, 15.138], [0.569, 2.826, 15.181], [2.937, 4.12, 15.193], [-3.315, 3.796, 15.185], [-0.353, 7.016, 16.509], [-1.353, 3.309, 16.489], [2.355, 2.34, 16.579], [2.885, 4.23, 17.806], [-4.57, 6.048, 17.85], [-0.852, 5.147, 17.785], [-3.228, 3.779, 17.796], [0.485, 2.845, 17.83], [-2.176, 7.435, 17.85], [-2.697, 5.59, 19.148], [1.02, 4.704, 19.12], [-0.06, 1.0, 19.141], [0.488, 2.845, 20.462], [-2.182, 7.444, 20.479], [-3.23, 3.764, 20.47], [-0.831, 5.152, 20.46], [2.87, 4.227, 20.476], [-4.567, 6.07, 20.475]]}}, {"contact_face": "(111)", "contact_strains_percent": [-3.3, -3.3], "area_angstrom2": 35.2, "formula": "Ga36N36Ni13Si25", "electron_barrier_eV": 0.31, "hole_barrier_eV": 2.84, "interface_energy_J_per_m2": 1.27, "rough_electron_barrier_at_the_opposite_face_eV": 1.39, "k_mesh": [6, 6, 1], "largest_force_eV_per_angstrom": 0.109, "relaxation_settled": true, "thickest_mixed_layer_angstrom": 0.0, "contact_atoms": 38, "contact_atoms_over_3.6_angstrom_from_the_semiconductors": 28, "structure_from_the_learned_potential": {"lattice_angstrom": [[6.377, 0.0, 0.0], [3.188, 5.523, 0.0], [1.399, -1.014, 37.474]], "species": ["Si", "Si", "Si", "Si", "Si", "Si", "Ni", "Ni", "Ni", "Si", "Si", "Si", "Ga", "Ga", "Ga", "Ga", "N", "N", "N", "N", "Ga", "Ga", "Ga", "Ga", "N", "N", "N", "N", "Ga", "Ga", "Ga", "Ga", "N", "N", "N", "N", "Ga", "Ga", "Ga", "Ga", "N", "N", "N", "N", "Ga", "Ga", "Ga", "Ga", "N", "N", "N", "N", "Ga", "Ga", "Ga", "Ga", "N", "N", "N", "N", "Ga", "Ga", "Ga", "Ga", "N", "N", "N", "N", "Ga", "Ga", "Ga", "Ga", "N", "N", "N", "N", "Ga", "Ga", "Ga", "Ga", "N", "N", "N", "N", "Si", "Si", "Si", "Ni", "Si", "Ni", "Ni", "Ni", "Si", "Si", "Si", "Si", "Si", "Si", "Ni", "Ni", "Ni", "Si", "Si", "Si", "Si", "Si", "Si", "Ni", "Ni", "Ni"], "cartesian_positions_angstrom": [[3.19, 3.687, -16.254], [6.374, 1.844, -16.217], [6.375, 5.524, -16.066], [5.344, 3.723, -14.59], [2.148, 1.798, -14.588], [5.269, 0.006, -14.589], [3.191, 3.683, -14.065], [6.378, 1.843, -14.005], [3.191, -0.0, -13.614], [7.533, 3.583, -13.005], [4.294, 1.972, -13.007], [4.121, 5.496, -13.006], [3.19, -0.004, -10.791], [7.938, 2.836, -10.679], [4.734, 2.689, -10.679], [3.275, 5.508, -10.68], [6.29, 3.694, -10.06], [4.814, 0.832, -10.061], [1.653, 0.984, -10.059], [3.189, 3.677, -10.029], [4.792, 0.886, -8.095], [1.617, 0.94, -8.094], [6.347, 3.686, -8.094], [3.189, 3.678, -8.077], [4.774, 2.734, -7.468], [0.025, 0.001, -7.468], [7.955, 2.777, -7.468], [3.189, -0.004, -7.46], [0.008, 0.001, -5.506], [1.59, 2.766, -5.506], [3.189, -0.001, -5.502], [4.782, 2.753, -5.506], [4.786, 0.914, -4.874], [6.371, 3.68, -4.874], [1.597, 0.924, -4.874], [3.189, 3.68, -4.877], [4.783, 0.92, -2.917], [6.377, 3.682, -2.917], [1.594, 0.92, -2.917], [3.188, 3.682, -2.917], [0.0, 0.0, -2.277], [1.594, 2.761, -2.277], [3.188, 0.0, -2.277], [4.783, 2.761, -2.277], [0.0, 0.0, -0.32], [1.594, 2.761, -0.32], [3.188, 0.0, -0.32], [4.783, 2.761, -0.32], [4.783, 0.92, 0.32], [6.377, 3.682, 0.32], [1.594, 0.92, 0.32], [3.188, 3.682, 0.32], [4.783, 0.92, 2.277], [6.377, 3.682, 2.277], [1.594, 0.92, 2.277], [3.188, 3.682, 2.277], [0.0, 0.0, 2.917], [1.594, 2.761, 2.917], [3.188, 0.0, 2.917], [4.783, 2.761, 2.917], [0.003, 0.005, 4.863], [1.592, 2.763, 4.857], [3.189, 0.002, 4.86], [4.785, 2.764, 4.856], [4.781, 0.926, 5.512], [6.376, 3.682, 5.524], [1.599, 0.927, 5.522], [3.188, 3.679, 5.506], [3.189, 3.677, 7.433], [4.775, 0.929, 7.445], [6.37, 3.688, 7.461], [1.608, 0.927, 7.46], [3.19, 5.516, 8.053], [6.384, 5.519, 8.128], [4.773, 2.77, 8.133], [7.972, 2.778, 8.137], [9.524, 5.529, 9.956], [3.246, 0.017, 10.074], [7.979, 2.79, 10.071], [4.747, 2.719, 10.076], [1.594, 0.922, 10.592], [4.822, 0.909, 10.701], [6.342, 3.677, 10.78], [3.178, 3.706, 10.798], [1.35, 0.705, 12.32], [6.209, 3.501, 12.532], [3.303, 4.175, 12.555], [5.418, 0.863, 12.644], [3.311, 0.83, 13.521], [7.081, 2.107, 13.958], [7.785, 4.459, 14.037], [4.558, 2.809, 14.029], [5.618, 0.802, 14.974], [2.543, 2.758, 14.988], [5.648, 4.567, 15.009], [1.365, 0.887, 16.216], [7.769, 4.512, 16.431], [4.599, 2.679, 16.425], [5.64, 0.833, 17.311], [2.463, 2.659, 17.298], [5.637, 4.525, 17.311], [6.718, 2.668, 18.122], [3.512, 4.523, 18.136], [3.522, 0.829, 18.145], [5.655, 0.846, 19.641], [2.472, 2.656, 19.635], [5.632, 4.516, 19.632], [6.733, 2.701, 20.456], [3.485, 4.516, 20.466], [3.537, 0.798, 20.475]]}, "structure_relaxed_in_r2scan": {"lattice_angstrom": [[6.377, 0.0, 0.0], [3.188, 5.523, 0.0], [1.383, -1.013, 37.423]], "species": ["Si", "Si", "Si", "Si", "Si", "Si", "Ni", "Ni", "Ni", "Si", "Si", "Si", "Ga", "Ga", "Ga", "Ga", "N", "N", "N", "N", "Ga", "Ga", "Ga", "Ga", "N", "N", "N", "N", "Ga", "Ga", "Ga", "Ga", "N", "N", "N", "N", "Ga", "Ga", "Ga", "Ga", "N", "N", "N", "N", "Ga", "Ga", "Ga", "Ga", "N", "N", "N", "N", "Ga", "Ga", "Ga", "Ga", "N", "N", "N", "N", "Ga", "Ga", "Ga", "Ga", "N", "N", "N", "N", "Ga", "Ga", "Ga", "Ga", "N", "N", "N", "N", "Ga", "Ga", "Ga", "Ga", "N", "N", "N", "N", "Si", "Si", "Si", "Ni", "Si", "Ni", "Ni", "Ni", "Si", "Si", "Si", "Si", "Si", "Si", "Ni", "Ni", "Ni", "Si", "Si", "Si", "Si", "Si", "Si", "Ni", "Ni", "Ni"], "cartesian_positions_angstrom": [[3.222, 3.683, -16.204], [6.398, 1.836, -16.137], [6.392, 5.523, -15.977], [5.333, 3.738, -14.54], [2.128, 1.81, -14.548], [5.254, 0.03, -14.536], [3.177, 3.696, -14.022], [6.371, 1.856, -13.912], [3.181, 0.009, -13.535], [7.538, 3.596, -13.007], [4.283, 1.966, -12.999], [4.132, 5.487, -12.992], [3.188, 0.012, -10.845], [7.942, 2.838, -10.698], [4.743, 2.696, -10.703], [3.274, 5.506, -10.698], [6.297, 3.704, -10.066], [4.816, 0.837, -10.058], [1.65, 0.991, -10.058], [3.193, 3.676, -10.02], [4.791, 0.889, -8.114], [1.614, 0.942, -8.112], [6.347, 3.691, -8.116], [3.188, 3.678, -8.088], [4.777, 2.737, -7.46], [0.024, 0.002, -7.459], [7.953, 2.779, -7.458], [3.187, 0.0, -7.454], [0.01, 0.003, -5.514], [1.59, 2.768, -5.514], [3.191, 0.001, -5.511], [4.784, 2.755, -5.515], [4.788, 0.917, -4.863], [6.373, 3.683, -4.863], [1.599, 0.926, -4.863], [3.191, 3.682, -4.867], [4.783, 0.92, -2.917], [6.377, 3.682, -2.917], [1.594, 0.92, -2.917], [3.188, 3.682, -2.917], [0.0, 0.0, -2.277], [1.594, 2.761, -2.277], [3.188, 0.0, -2.277], [4.783, 2.761, -2.277], [0.0, 0.0, -0.32], [1.594, 2.761, -0.32], [3.188, 0.0, -0.32], [4.783, 2.761, -0.32], [4.783, 0.92, 0.32], [6.377, 3.682, 0.32], [1.594, 0.92, 0.32], [3.188, 3.682, 0.32], [4.783, 0.92, 2.277], [6.377, 3.682, 2.277], [1.594, 0.92, 2.277], [3.188, 3.682, 2.277], [0.0, 0.0, 2.917], [1.594, 2.761, 2.917], [3.188, 0.0, 2.917], [4.783, 2.761, 2.917], [0.002, 0.003, 4.87], [1.592, 2.762, 4.863], [3.189, 0.002, 4.868], [4.784, 2.762, 4.863], [4.782, 0.924, 5.505], [6.376, 3.682, 5.514], [1.598, 0.927, 5.513], [3.187, 3.678, 5.5], [3.183, 3.67, 7.444], [4.775, 0.925, 7.453], [6.366, 3.682, 7.467], [1.601, 0.928, 7.466], [3.189, 5.512, 8.042], [6.378, 5.519, 8.101], [4.77, 2.765, 8.117], [7.964, 2.775, 8.137], [9.528, 5.518, 9.966], [3.238, 0.02, 10.061], [7.958, 2.785, 10.102], [4.75, 2.711, 10.085], [1.589, 0.915, 10.591], [4.819, 0.899, 10.658], [6.332, 3.69, 10.754], [3.179, 3.69, 10.773], [1.367, 0.677, 12.342], [6.118, 3.707, 12.541], [3.316, 4.145, 12.561], [5.429, 0.727, 12.634], [3.329, 0.808, 13.529], [7.023, 2.182, 13.841], [7.765, 4.478, 14.11], [4.533, 2.772, 14.026], [5.662, 0.819, 14.958], [2.501, 2.715, 14.978], [5.627, 4.556, 15.047], [1.384, 0.875, 16.192], [7.797, 4.52, 16.451], [4.605, 2.671, 16.39], [5.66, 0.851, 17.316], [2.484, 2.651, 17.306], [5.646, 4.512, 17.341], [6.742, 2.669, 18.146], [3.512, 4.525, 18.155], [3.535, 0.817, 18.158], [5.666, 0.86, 19.64], [2.481, 2.654, 19.628], [5.631, 4.514, 19.642], [6.757, 2.701, 20.476], [3.483, 4.519, 20.478], [3.543, 0.795, 20.48]]}}], "notes_on_the_results": {"notes": ["at electron barriers under 0.29 eV the Fermi level is inside r²SCAN's own conduction band, whose electrons may hold the barrier up", "the search could add or remove atoms at the chemical potentials given, as if from a reservoir, and the interface energy includes what that gained; had the two crystals been their only source, with pure elements left over, the same cells would give 1.42 J/m², or less if those elements reacted in turn"]}, "run_times": ["structure search with the learned potential PET-MAD, 2 runs (110 to 135 atoms): 713 to 833 s each on 16 vCPUs (AMD EPYC).", "r²SCAN relaxation in our DFT code, 2 runs (110 to 135 atoms): 168 to 334 s each on 16 vCPUs (AMD EPYC, Intel Xeon).", "r²SCAN single point in our DFT code (135 atoms): 594 s on 16 vCPUs (AMD EPYC).", "r²SCAN single point in our DFT code (110 atoms): 153 s on 16 vCPUs (Intel Xeon)."]}